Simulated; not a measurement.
{"formula": "HfB", "space_group": "Pnma", "property": "electric field gradients and quadrupole couplings", "method": {"name": "r²SCAN", "program": "dft", "known_error": "In our tests on 74 crystals, 83 quadrupole couplings of various elements lay typically 10% from the measured ones, and within 25% four times in five, though small ones can be far off."}, "notes": ["The gradients are for atoms at rest. Vzz is the tensor's principal value of largest size. A coupling is the size of eQVzz/h, for the isotope's tabulated quadrupole moment Q (Stone, IAEA, INDC(NDS)-0833, 2021).", "Spin–orbit coupling is left out, which can move the gradients at and beside Hf. In our tests it moved some heavy elements' by next to nothing, and Bi's in Bi₂Se₃ by over half."], "caution": "Some of these results are doubtful; see the notes after them.", "structure": {"cell": {"a": 6.522, "b": 3.218, "c": 4.921}, "sites": [["Hf", "4c", 0.1779, 0.25, 0.1253], ["B", "4c", 0.0292, 0.25, 0.5944]], "relaxed_in": "r²SCAN", "starting_structure": "a calculated one from the Alexandria database"}, "values": {"sites": {"Hf": {"Vzz_1e21_V_per_m2": 13.1, "asymmetry": 0.77, "isotope": "177Hf", "quadrupole_coupling_size_MHz": 1068, "highest_NQR_line_MHz": 214}, "B": {"Vzz_1e21_V_per_m2": -0.4, "asymmetry": 0.07, "Vzz_axis": "at 89° to its shortest bond (to B)", "isotope": "11B", "quadrupole_coupling_size_MHz": 0.391, "highest_NQR_line_MHz": 0.196}}}, "ground_state": {"method": "r²SCAN", "program": "dft", "energy_above_hull_meV_per_atom": 14, "magnetic_order": "none"}, "notes_on_the_results": {"notes": ["Among the atoms of B, Vzz lies along 2 different directions.", "By Löwdin's projections, B's p orbital along the axis of Vzz holds 0.96 electrons, and the two across it 0.86 each on average. These counts move charge from anions to cations, so they compare only between sites with like neighbours, and to about 0.03 electron. In our tests an imbalance of under 0.2 electron followed the gradient poorly.", "At Hf, a coarser mesh of k-points may change the gradient by up to a quarter, or by 0.04 × 10²¹ V/m² where it is small."]}, "run_times": {"this_property": ["r²SCAN single point with electric field gradients, 2 runs (8 atoms): 9 s (1,764 k-points) and 18 s (3,672 k-points) on 16 vCPUs (AMD EPYC).", "r²SCAN single point (8 atoms, 864 k-points): 22 s on 4 vCPUs (AMD EPYC).", "Together these used 8.7 vCPU-minutes."]}}